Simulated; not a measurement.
{"formula": "DySb", "space_group": "Pm-3m", "property": "plasma frequency and Fermi velocity", "method": {"name": "r²SCAN+rVV10", "program": "Our DFT code and BoltzTraP2 26.3.1", "known_error": "In our tests on 28 metals, its plasma frequencies missed the measured ones by 13% in the median and were mostly too high, most of all in the magnets Fe and FeSn, at 1.7 and 2.6 times the measured."}, "notes": ["BoltzTraP2 interpolated the bands from 2109 irreducible k-points. The sums over the Fermi surface are at 300 K, without spin–orbit coupling. The plasma frequency is Drude's, unscreened. All electrons are taken to have one mean free path λ, which isn't calculated. Correlations that make electrons heavier are left out.", "The remaining notes are on the crystal's structure and ground state.", "Dy is calculated as trivalent, with its 4f electrons held in the core, so their moment and levels are left out. Its PAW file is pslibrary's, regenerated with an added f projector that was set by agreement with VASP.", "The ground state's values with spin–orbit coupling are our DFT code's without it, plus the changes that VASP finds in r²SCAN, since our DFT code can't add it with our PAW files that hold 4f electrons in the core."], "structure": {"cell": {"a": 3.766}, "sites": [["Dy", "1a", 0, 0, 0], ["Sb", "1b", 0.5, 0.5, 0.5]], "relaxed_in": "r²SCAN+rVV10", "starting_structure": "a calculated one from the Open Quantum Materials Database"}, "values": {"plasma_frequency_eV": 3.91, "rms_fermi_velocity_1e5_m_per_s": 5.68, "resistivity_times_mean_free_path_1e-16_ohm_m2": 19.7}, "ground_state": {"method": "r²SCAN+rVV10", "program": "our DFT code", "energy_above_hull_meV_per_atom": 428, "magnetic_order_without_4f_moments": "none"}, "notes_on_the_results": {"notes": ["On their own k-mesh, these sums have 0.49 states per eV and atom at the Fermi level.", "The remaining notes are on the crystal's structure and ground state.", "The crystal lies 428 meV per atom above another structure of this formula, a measured one (COD 9008625) in space group Fm-3m."]}, "run_times": {"this_property": ["Our DFT code, r²SCAN+rVV10 single point with band energies, 8 runs (2 atoms, 864 k-points): from 8 s (bands at 60 k-points) to 14 s (bands at 891 k-points) on 4 vCPUs (Intel Xeon), summing to 92 s.", "Our DFT code, r²SCAN+rVV10 single point with band energies (2 atoms, 864 k-points, bands at 2,109 k-points): 7 s on 16 vCPUs (Intel Xeon).", "BoltzTraP2, band interpolation and Boltzmann transport, 5 runs (2 atoms, 4 bands): from 7 s (146 irreducible k-points) to 73 s (2,109 irreducible k-points) on 4 vCPUs (Intel Xeon), summing to 1.9 min.", "Together these used 16 vCPU-minutes."]}}